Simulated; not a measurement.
{"subject": "Diffusion of one Fe adatom on bare Si(100), with buckled dimers (p(2×2))", "series": ["Adatoms on bare Si(100), with buckled dimers (p(2×2)), in which the adatom changes", "Fe adatoms on bare faces of compounds and semiconductors, in which the substrate changes"], "substrate": "The cell has H₁₆Si₅₆ and one adatom, in 10.87 × 10.87 Å at 90°, and is 24.7 Å high. The slab was cut from the bulk crystal, with 7 atomic layers and an H-capped back. The lowest 2 layers and their H are held. Its lattice constants are r²SCAN+rVV10's. The p(2×2) buckling stands in for the real face's closely related c(4×2). The clean slab was relaxed in each semilocal method, also from one random shake, which found nothing lower by over 0.02 eV.", "method": {"r²SCAN+rVV10": "Plane-wave PAW in the DFT code, with a cutoff of 510 eV (the middle of a smooth one), 2 × 2 k-points shifted off Γ, Gaussian smearing of 0.01 eV extrapolated to zero, and a dipole correction. Spin is collinear, with a free moment. Each site and saddle is converged to 0.03 eV/Å on DFT's own forces, and each saddle's DFT curvature along its path is negative or nearly zero, unless a doubt says otherwise. Forces had an SCF tolerance of 1e-6 eV an atom, which is looser than the default. Each energy had the default, and the program's search for lower electronic states.", "rev-vdW-DF2": "Converged in the same way in the same cell, with a cutoff of 510 eV. r²SCAN+rVV10's points didn't give its barriers, so it had a search of its own, from those paths.", "PBEsol": "Converged in the same way in the same cell, with a cutoff of 510 eV. r²SCAN+rVV10's points didn't give its barriers, so it had a search of its own, from those paths.", "HSE06+D3(BJ)": "Single points on r²SCAN+rVV10's structures, at 510 eV, with the search for lower electronic states. D3 has its published weights, under which its coefficients can jump along a path, so the barriers are HSE06's without it. Only each route's highest saddle was repeated.", "search": "The learned potential PET-OMat-S v1.0.0, corrected to this case's 983 r²SCAN+rVV10 points, proposed the structures. From 17 unlike places it found 33 sites and traced 188 paths between sites. Exchange with the surface's atoms isn't covered. Every energy here is DFT's, but which sites a saddle joins, and the stability of each point in other directions, rest on that corrected potential. Further rounds let routes stop at minima beneath the surface that lie above the lowest site, but DFT converged no lower route, so the sites and routes are the earlier rounds'.", "left_out": "The energies have no zero-point or thermal part, and no spin–orbit coupling. The cell is neutral, and the surface has no defects but those named."}, "known_errors": ["Against 87 measured barriers on flat faces, mostly of metals, r²SCAN+rVV10's median error is 26% (0.08 eV), more often too high than too low, which misses our mark of 20%. Between cases that share an adatom or a substrate and differ by over 0.1 eV, it has the right order in 169 of 186 pairs, with a mean error of 47% of the mean difference. The measurements have errors too, and those of different laboratories sometimes differ severalfold. Only 9 of them aren't on metals (Ge(001), Si(001), TiO2(110), graphene), and there the median error is 31% (0.09 eV), or 26% in PBEsol.", "Against 26 measured adsorption energies of metal atoms, nearly all on metals, r²SCAN+rVV10's median error is 26% (0.53 eV; always guessing the measured median gives 15%), and it binds too strongly in 21. That misses our mark of 10%.", "A harder search from other starts, begun on another potential, was made for 19 random cases of this sort (4 slower ones, on the less symmetric faces above all, had not ended, and may do worse). It changed 1 of 18 barriers by over 0.03 eV (+0.12 eV), and 3 more had a value in only one of the searches. Rearranged structures are only met by chance, and it met one over 0.1 eV below the usual search's lowest in 4 of those cases. In one its lowest site was 0.1 eV (3%) lower.", "Thicker or wider slabs of this sort weren't tried with an adatom."], "meanings": "An adsorption energy is from the clean slab and the free atom, and is negative where the atom binds. A barrier for hopping is the highest saddle on the lowest route that was found from the adatom's lowest site to a copy of it, less that site's energy. A structure counts as rearranged, and not as a site, if an atom of the slab has left its place, or if the adatom lies over 2 Å below where it would touch the slab from above (by covalent radii).", "doubts": ["Some of these results are doubtful; see the notes after them."], "energies_eV": {"barrier for hopping, in the easiest direction": {"r²SCAN+rVV10": 0.636}, "adsorption energy": {"r²SCAN+rVV10": -3.599, "rev-vdW-DF2": -3.911, "PBEsol": -4.849, "HSE06+D3(BJ)": -2.07}, "adsorption energy in the rearranged structure": {"r²SCAN+rVV10": -4.874}}, "not_found": ["rev-vdW-DF2 has no barrier for hopping in the easiest direction, as its search ended with no route whose site and highest saddle it had both matched to converged ones.", "PBEsol has no barrier for hopping in the easiest direction, as its search ended with no route whose site and highest saddle it had both matched to converged ones.", "The barrier for hopping in the easiest direction isn't given in HSE06, as it favours the saddle's spin state, in which another site is probably lower.", "The barrier for hopping in any other direction isn't given in r²SCAN+rVV10, as an earlier round of the search had converged a lower route, and which is right wasn't settled.", "The barrier for hopping in any other direction isn't given in HSE06, as an earlier round of the search had converged a lower route, and which is right wasn't settled."], "agreement_between_methods": ["The adsorption energy spans 2.779 eV among these 4 methods, or 77% of their mean size.", "They agree on the sign of each energy that more than one of them gives."], "routes_in_r²SCAN+rVV10": {"barrier for hopping, in the easiest direction": "The route runs along the dimer rows. On the corrected potential the route has 45 moves, of 0.1, 0.6, 0.3, 0.1, 0.2, 0.7, 0.9, 0.1, 0.1, 2.6, 0.1, 0.8, 0.5, 0.8, 0.1, 2.6, 0.1, 0.1, 0.9, 0.6, 0.5, 0.2, 0.1, 0.2, 0.7, 0.9, 0.1, 0.1, 2.6, 0.1, 0.8, 0.5, 0.8, 0.1, 2.6, 0.1, 0.1, 0.9, 0.7, 0.2, 0.1, 0.2, 0.2, 0.6 and 0.0 Å, and advances by (5.4, 5.3) Å. A move of under 0.3 Å is the surface's own rearrangement, such as a dimer's flip."}, "sites_and_saddles_in_r²SCAN+rVV10": {"lowest site": {"nearest_neighbours_A": "1 Si at 2.30, 1 Si at 2.31, 1 Si at 2.32, 2 Si at 2.33, 1 Si at 2.37", "height_over_the_clean_slab's_outermost_atom_A": -0.18, "most_displaced_atom_of_the_slab": "Si, by 0.84 Å", "adatom's_Bader_charge_e": 0.18, "adatom's_Hirshfeld_moment_muB": 2.47, "cell's_moment_muB": 4.0, "highest_filled_and_lowest_empty_level_at_the_sampled_k_points_from_the_vacuum_eV": {"r²SCAN+rVV10": [-5.13, -4.68], "HSE06+D3(BJ)": [-5.34, -4.51]}, "atoms_around_the_adatom_A": "Fe 0.00 0.00 0.00; Si -0.43 -2.25 0.14; Si 0.42 2.27 0.10; Si 2.20 0.60 -0.41; Si -2.29 -0.45 -0.04; Si -1.33 1.30 -1.41; Si 1.33 -1.35 -1.43; Si 0.00 -0.01 -2.84"}, "saddle of the hop in the easiest direction": {"energy_over_the_lowest_site_eV": 0.636, "nearest_neighbours_A": "1 Si at 2.29, 1 Si at 2.42, 1 Si at 2.65", "height_over_the_clean_slab's_outermost_atom_A": -0.1, "most_displaced_atom_of_the_slab": "Si, by 0.81 Å", "adatom's_Hirshfeld_moment_muB": 3.16, "cell's_moment_muB": 2.0, "highest_filled_and_lowest_empty_level_at_the_sampled_k_points_from_the_vacuum_eV": {"r²SCAN+rVV10": [-4.96, -4.58], "HSE06+D3(BJ)": [-5.04, -4.3]}, "adatom's_rough_share_of_the_motion_along_the_path": 0.66, "atoms_around_the_adatom_A": "Fe 0.00 0.00 0.00; Si -1.27 0.92 -1.68; Si -0.09 2.41 -0.16; Si -2.65 -0.20 -0.05; Si 0.32 -0.58 -2.67; Si 1.72 -1.97 -1.31; Si 3.33 -0.91 0.11; Si 0.69 -3.65 0.05; Si 1.59 3.55 -1.37"}, "saddle of the hop in another direction, whose barrier isn't given": {"nearest_neighbours_A": "1 Si at 2.24, 1 Si at 2.41, 1 Si at 2.42, 1 Si at 2.63", "height_over_the_clean_slab's_outermost_atom_A": -0.42, "most_displaced_atom_of_the_slab": "Si, by 0.86 Å", "adatom's_Hirshfeld_moment_muB": 2.79, "cell's_moment_muB": 2.0, "highest_filled_and_lowest_empty_level_at_the_sampled_k_points_from_the_vacuum_eV": {"r²SCAN+rVV10": [-4.96, -4.63], "HSE06+D3(BJ)": [-5.07, -4.48]}, "adatom's_rough_share_of_the_motion_along_the_path": 0.68, "atoms_around_the_adatom_A": "Fe 0.00 0.00 0.00; Si 0.94 -1.63 -1.22; Si -0.58 -0.01 -2.34; Si 2.39 -0.30 0.23; Si -1.97 1.46 -0.96; Si -0.20 -3.01 0.36; Si -0.99 3.14 0.46; Si 3.56 1.32 -1.02; Si 0.78 1.38 -3.70; Si 2.13 2.75 -2.27; Si -4.08 0.75 -0.26"}, "other site 1": {"energy_over_the_lowest_site_eV": 0.109, "nearest_neighbours_A": "1 Si at 2.30, 2 Si at 2.31, 1 Si at 2.33, 1 Si at 2.35, 1 Si at 2.36", "height_over_the_clean_slab's_outermost_atom_A": -0.18, "most_displaced_atom_of_the_slab": "Si, by 0.85 Å", "adatom's_Bader_charge_e": 0.18, "adatom's_Hirshfeld_moment_muB": 2.47, "cell's_moment_muB": 4.0, "highest_filled_and_lowest_empty_level_at_the_sampled_k_points_from_the_vacuum_eV": {"r²SCAN+rVV10": [-5.2, -4.58]}, "atoms_around_the_adatom_A": "Fe 0.00 0.00 0.00; Si -0.42 -2.27 0.03; Si -2.27 -0.42 0.08; Si 0.60 2.20 -0.38; Si 2.29 0.42 0.07; Si 1.34 -1.33 -1.40; Si -1.33 1.30 -1.45; Si 0.03 -0.02 -2.84"}, "other site 2": {"energy_over_the_lowest_site_eV": 0.109, "nearest_neighbours_A": "1 Si at 2.30, 2 Si at 2.31, 1 Si at 2.33, 1 Si at 2.35, 1 Si at 2.36", "height_over_the_clean_slab's_outermost_atom_A": -0.17, "most_displaced_atom_of_the_slab": "Si, by 0.87 Å", "adatom's_Bader_charge_e": 0.18, "adatom's_Hirshfeld_moment_muB": 2.48, "cell's_moment_muB": 4.0, "highest_filled_and_lowest_empty_level_at_the_sampled_k_points_from_the_vacuum_eV": {"r²SCAN+rVV10": [-5.2, -4.57]}, "atoms_around_the_adatom_A": "Fe 0.00 0.00 0.00; Si 0.42 2.27 0.02; Si 2.27 0.42 0.08; Si -0.60 -2.19 -0.39; Si -2.29 -0.41 0.06; Si -1.34 1.33 -1.41; Si 1.33 -1.30 -1.46; Si -0.03 0.02 -2.85"}, "rearranged structure": {"energy_over_the_lowest_site_eV": -1.275, "place": "beneath the surface", "nearest_neighbours_A": "1 Si at 2.29, 1 Si at 2.32, 1 Si at 2.35, 1 Si at 2.46, 2 Si at 2.47, 1 Si at 2.49, 1 Si at 2.66", "height_over_the_clean_slab's_outermost_atom_A": -1.96, "most_displaced_atom_of_the_slab": "Si, by 0.93 Å, with its neighbours 1 Si at 2.35, 1 Si at 2.39, 1 Fe at 2.47, 1 Si at 2.48 Å", "adatom's_Hirshfeld_moment_muB": 1.7, "cell's_moment_muB": 2.0, "highest_filled_and_lowest_empty_level_at_the_sampled_k_points_from_the_vacuum_eV": {"r²SCAN+rVV10": [-5.21, -4.55]}, "atoms_around_the_adatom_A": "Fe 0.00 0.00 0.00; Si -0.06 -0.04 -2.29; Si 1.55 1.59 -0.66; Si -1.55 -1.44 -1.03; Si 0.65 -1.01 2.15; Si 2.36 -0.34 0.63; Si -1.12 0.73 2.08; Si -0.38 2.38 0.60; Si -0.11 -2.61 0.52; Si -2.73 -0.14 0.55; Si 1.65 3.29 1.31; Si 3.31 1.69 1.22; Si 1.28 -1.45 -3.59; Si -1.47 1.30 -3.59"}}, "in_the_other_searches": {"rev-vdW-DF2": {"lowest site": {"nearest_neighbours_A": "2 Si at 2.23, 2 Si at 2.27, 2 Si at 2.38, 1 Si at 2.48", "size_of_the_adatom's_moment_muB": 1.29}}, "PBEsol": {"lowest site": {"nearest_neighbours_A": "2 Si at 2.23, 2 Si at 2.25, 2 Si at 2.34, 1 Si at 2.44", "size_of_the_adatom's_moment_muB": 1.17}}}, "clean_surface": {"band_edges_on_a_Γ_centred_2x2_mesh_from_the_vacuum_eV": {"r²SCAN+rVV10": [-5.36, -4.98], "HSE06+D3(BJ)": [-5.52, -4.79]}, "the_same_at_the_k_points_of_the_adatom's_runs,_which_can_miss_the_edges": {"r²SCAN+rVV10": [-5.35, -4.9], "HSE06+D3(BJ)": [-5.51, -4.7]}}, "free_atom": {"moment_muB": {"r²SCAN+rVV10": 4.0, "rev-vdW-DF2": 4.0, "PBEsol": 4.0, "HSE06+D3(BJ)": 4.0}}, "notes_on_the_results": {"doubts": ["The search in r²SCAN+rVV10 ended with a site or path that DFT hadn't converged and that might change a barrier.", "The search in rev-vdW-DF2 and PBEsol stopped at its limit of paths or time, with rival routes untraced, so a barrier may be too high, and the direction that is called the easiest is only the easiest that was found.", "The search met a structure in which the atom has gone beneath the surface, or displaced or reacted with its atoms, and which is 1.27 eV lower in r²SCAN+rVV10. So any barriers are those of a metastable adatom, and the barrier to that structure, which wasn't calculated, may be lower.", "In r²SCAN+rVV10 a path between sites that is lower than the hop leads down into a rearranged structure, on the corrected potential. It wasn't counted as a hop, so the atom may well sink or react before it hops, and no rates are given.", "At the lowest site the atom lies within the top layers, with six or more of their atoms around it, so it is no ordinary adatom.", "At the lowest site an atom far from the adatom has moved by 0.8 Å, so its energy probably depends on the cell's size.", "At the saddle of the hop in the easiest direction an atom far from the adatom has moved by 0.8 Å, so its energy probably depends on the cell's size.", "At the saddle of the hop in another direction an atom far from the adatom has moved by 0.8 Å, so its energy probably depends on the cell's size.", "At the other site 1 an atom far from the adatom has moved by 0.8 Å, so its energy probably depends on the cell's size.", "At the other site 2 an atom far from the adatom has moved by 0.9 Å, so its energy probably depends on the cell's size.", "For the lowest site, saddle of the hop in the easiest direction, saddle of the hop in another direction and clean slab, the program warned in HSE06+D3(BJ) that D3's coefficients switch near this geometry, which affects the adsorption energy.", "In r²SCAN+rVV10 and HSE06+D3(BJ) the spin differs between a site and its saddle. The barrier assumes that it changes freely, and a crossing of the two states elsewhere on the path could lie higher.", "The methods give the adatom unlike spins at its lowest site, with 2.5 μB in r²SCAN+rVV10, 1.3 μB in rev-vdW-DF2, 1.2 μB in PBEsol and 2.7 μB in HSE06+D3(BJ)."]}, "run_times": ["r²SCAN+rVV10 relaxation of a clean slab (72 atoms): 61 s on 16 vCPUs (AMD EPYC).", "search for sites and paths on the learned potential PET-OMat-S v1.0.0 (73 atoms): 955 s on 8 vCPUs (AMD EPYC).", "r²SCAN+rVV10 single points that steer the search in the DFT code, 68 runs (73 atoms): 51 to 663 s each on 16 vCPUs (AMD EPYC, AMD EPYC 9755, Intel Xeon, Intel Xeon 6975P-C).", "search for sites and paths on the learned potential PET-OMat-S v1.0.0, corrected to the DFT points so far, 33 runs (73 atoms): 1,004 to 6,396 s each on 16 vCPUs (AMD EPYC, Intel Xeon).", "r²SCAN+rVV10 points that settle a minimum, and its search for lower states, in the DFT code, 10 runs (73 atoms): 241 to 788 s each on 16 vCPUs (AMD EPYC, Intel Xeon).", "r²SCAN+rVV10 points that settle a saddle, and its search for lower states, in the DFT code, 24 runs (73 atoms): 283 to 4,945 s each on 16 vCPUs (AMD EPYC, Intel Xeon).", "r²SCAN+rVV10 points that settle a saddle, and its search for lower states, in the DFT code, 54 runs (73 atoms): 32 to 285 s each on one H100.", "r²SCAN+rVV10 single points that steer the search in the DFT code, 42 runs (73 atoms): 11 to 31 s each on one H100.", "r²SCAN+rVV10 points that settle a minimum, and its search for lower states, in the DFT code, 4 runs (73 atoms): 53 to 69 s each on one H100.", "r²SCAN+rVV10 single point of a clean slab, with the search for lower states, in the DFT code (72 atoms): 67 s on 16 vCPUs (AMD EPYC).", "r²SCAN+rVV10 states of a free atom in the DFT code (1 atoms): 74 s on 8 vCPUs (AMD EPYC).", "r²SCAN+rVV10 single point of a clean slab, for its band edges, in the DFT code (72 atoms): 7 s on one H100.", "r²SCAN+rVV10 single points for the adatom's vibrations in the DFT code, 3 runs (73 atoms): 20 to 21 s each on one H100.", "rev-vdW-DF2 relaxation of a clean slab, 2 runs (72 atoms): 26 to 85 s each on 16 vCPUs (AMD EPYC).", "rev-vdW-DF2 single point of a clean slab, with the search for lower states, in the DFT code (72 atoms): 47 s on 16 vCPUs (AMD EPYC).", "rev-vdW-DF2 states of a free atom in the DFT code (1 atoms): 270 s on 8 vCPUs (AMD EPYC).", "rev-vdW-DF2 points that settle a saddle, and its search for lower states, in the DFT code, 3 runs (73 atoms): 30 to 38 s each on one H100.", "rev-vdW-DF2 points that settle a minimum, and its search for lower states, in the DFT code, 3 runs (73 atoms): 27 to 68 s each on one H100.", "rev-vdW-DF2 single points that steer the search in the DFT code, 12 runs (73 atoms): 13 to 34 s each on one H100.", "PBEsol relaxation of a clean slab, 2 runs (72 atoms): 13 to 61 s each on 16 vCPUs (AMD EPYC).", "PBEsol single point of a clean slab, with the search for lower states, in the DFT code (72 atoms): 36 s on 16 vCPUs (AMD EPYC).", "PBEsol states of a free atom in the DFT code (1 atoms): 42 s on 8 vCPUs (AMD EPYC).", "PBEsol points that settle a saddle, and its search for lower states, in the DFT code, 3 runs (73 atoms): 32 to 43 s each on one H100.", "PBEsol points that settle a minimum, and its search for lower states, in the DFT code, 3 runs (73 atoms): 32 to 50 s each on one H100.", "PBEsol single points that steer the search in the DFT code, 12 runs (73 atoms): 12 to 28 s each on one H100.", "HSE06+D3(BJ) single point of a clean slab, with the search for lower states, in the DFT code (72 atoms): 26 s on one H100.", "HSE06+D3(BJ) states of a free atom in the DFT code (1 atoms): 283 s on 8 vCPUs (Intel Xeon).", "HSE06+D3(BJ) single point of a clean slab, for its band edges, in the DFT code (72 atoms): 10 s on one H100.", "HSE06+D3(BJ) single points, with the search for lower states, in the DFT code (73 atoms): 97 s on one H100."]}